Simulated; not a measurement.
{"formula": "TmOI", "space_group": "P4/nmm", "property": "point defect", "of": {"defect": "interstitial H"}, "method": {"name": "DD-RSH-CAM supercell at one k-point, with the atoms held where r²SCAN+rVV10 left them after a search in PBEsol, and corrected for its size", "program": "VASP 6.6.1, with our DFT code for the band gap and the permittivities, and pydefect 0.10.1 for the correction", "known_error": "Hydrogen's levels were 0.13 eV from measured ones on average in eight semiconductors, though in wide gaps it came out deep where a shallow state is also seen."}, "notes": ["Charges from +1 to −1 were calculated, in a supercell of 48 atoms whose images lie 10.9 Å apart. There, at one mean-value k-point, away from Γ, VASP relaxed nine defect structures with PBEsol, and then, with r²SCAN+rVV10, the best at each charge that the defect held. A relaxation stops, often at its first step in the second functional, once it is predicted to gain under 4 meV more in the first or 8 meV in the second, and that gain is counted. One that runs out of steps may have up to 50 meV left. The size correction (after Kumagai and Oba) uses a static permittivity of 5.8 to 15.6 by axis.", "VASP then ran DD-RSH-CAM on three of the defect's structures and on the perfect cell, with the atoms held. Those are the states that were stable in r²SCAN or might become so, and the hybrid hasn't tested any other charge. The valence-band top is the perfect cell's highest level, moved by r²SCAN's step from its k-point to the true top, and the gap of 5.0 eV is DD-RSH-CAM's by our DFT code. These values leave out spin–orbit coupling, which narrows the ground state's gap by 0.22 eV. The 4f electrons of Tm are held in the core, so any band edge, level or trapping that they would bring is left out. DD-RSH-CAM's share of exact exchange falls from 100% at short range to 22% at long range, which is the inverse of the crystal's electronic permittivity, and is half way between at 0.4 Å.", "Only its likeliest places were calculated, so a lower one may have been missed. Only the nearest neighbours are listed, so longer bonds may be left out.", "In our tests on nine oxides of Zn, Cd or main-group metals, DD-RSH-CAM's gap was always wider than the measured one, by 0.7 eV on average. So this gap may be too wide, and levels may lie nearer one edge or both than is given.", "The remaining notes are on the crystal's structure and ground state.", "Tm is calculated as trivalent, with its 4f electrons held in the core, so their moment and levels are left out. Its PAW file is pslibrary's, regenerated with an added f projector that was set by agreement with VASP.", "Tm's empty 4f level may really lie below the conduction band, and narrow the gap.", "The gap in r²SCAN+rVV10 is usually too narrow, unless a real 4f level lies inside it.", "With spin–orbit coupling a gap in r²SCAN+rVV10 is usually too narrow, so it needn't be nearer the real one than the gap without.", "The ground state's values with spin–orbit coupling are our DFT code's without it, plus the changes that VASP finds in r²SCAN, since our DFT code can't add it with our PAW files that hold 4f electrons in the core."], "caution": "The crystal's structure or ground state is in some doubt; see the notes after the results.", "values": {"host_band_gap_eV": 4.98, "stable_charges": [1, -1], "transition_levels": [{"charges": "+1/-1", "above_valence_band_eV": 2.67, "below_conduction_band_eV": 2.31}]}, "structure": {"origin_choice": 2, "cell": {"a": 3.85, "c": 9.156}, "sites": [["Tm", "2c", 0.25, 0.25, 0.1155], ["O", "2a", 0.75, 0.25, 0], ["I", "2c", 0.25, 0.25, 0.6786]], "relaxed_in": "r²SCAN+rVV10", "starting_structure": "a measured one from the Crystallography Open Database"}, "ground_state": {"method": "r²SCAN+rVV10", "program": "our DFT code", "energy_above_hull_meV_per_atom": 0, "magnetic_order_without_4f_moments": "none"}, "notes_on_the_results": {"notes": ["As the Fermi level rises through the gap, the defect's charge goes from +1 to −1. (+1/−1) lies 2.67 eV above the valence-band top and 2.31 eV below the conduction-band bottom. It takes more than one electron at once (negative U), and there the charge 0 lies 0.31 eV higher.", "Counting from the valence-band top, the study from r²SCAN+rVV10's energies, in HSE06's gap of 4.3 eV, has (+1/−1) at 2.12 eV. That puts (+1/−1) 2.15 eV below HSE06's conduction-band bottom.", "At a charge of +1, it has 1 O at 1.03 Å. At a charge of −1, it has 1 Tm at 1.95 Å.", "The remaining notes are on the crystal's structure and ground state.", "Learned potentials relaxed some other structures of this formula and put them higher, and DFT didn't calculate them, so one may still be lower.", "The ground state's band edges weren't searched for again with spin–orbit coupling, so its gap with that may be too wide."]}, "run_times": {"this_property": ["Our DFT code, r²SCAN DFPT permittivity and Born charges with their ground state (6 atoms, 72 k-points, 480-point k-mesh for the field's response in a reduced basis, 1,536-point k-mesh for the sum of the electric susceptibility): 4.3 min on 4 vCPUs (AMD EPYC).", "Our DFT code, RPA@r²SCAN dielectric matrix at one q-point with its ground state (6 atoms, 4 k-points, 1,218 empty bands, 150 eV screening cutoff): 18 s on 16 vCPUs (Intel Xeon).", "Our DFT code, DD-RSH-CAM single point (6 atoms, 36 k-points): 13 s on 16 vCPUs (Intel Xeon).", "Our DFT code, DD-RSH-CAM's screened stand-in single point with band energies (6 atoms, 36 k-points, bands at 1 k-point): 17 s on 16 vCPUs (Intel Xeon).", "Our DFT code, r²SCAN single point, 2 runs (6 atoms): 8 s (294 k-points) and 10 s (72 k-points) on 4 vCPUs (Intel Xeon).", "Our DFT code, r²SCAN single point with band energies, 3 runs (6 atoms): from 6 s (72 k-points, bands at 13 k-points) to 8 s (72 k-points, bands at 65 k-points) on 4 vCPUs (Intel Xeon), summing to 20 s.", "Our DFT code, HSE06 single point with band energies (6 atoms, 36 k-points, bands at 1 k-point): 10 s on 16 vCPUs (AMD EPYC).", "Our DFT code, r²SCAN DFPT Γ-point phonons, permittivity and Born charges with their ground state (6 atoms, 72 k-points, 480-point k-mesh for the field's response in a reduced basis, 1,536-point k-mesh for the sum of the electric susceptibility): 11 min on 4 vCPUs (Intel Xeon).", "pydefect, finite-size charge corrections, 11 runs: 1 to 2 s each on 4 vCPUs, summing to 18 s.", "Its runs, timed or not, include those on the perfect crystal, and the semilocal search for the defect's structures."]}}